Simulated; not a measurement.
{"series": "Al(CH3CH(CH2)CH3)(Me-amd)* (CH3CH(CH2)CH3 is isobutyl, C4H9) (Me-amd is N,N'-dimethylacetamidinate, C4H9N2), on the clean faces of conductors", "what_changes": "the face", "about": "These values are gathered from the members' own records, and the series may have further members that aren't given here. A pair of members is compared in the methods that have both. The methods disagree on it if two put it in opposite orders, each by more than any stated margin, and it's otherwise too close to tell if one is within that margin. Signs are counted likewise. A percentage is null where the mean size is within the margin. Agreement between methods doesn't show that they're right.", "quantities": [{"quantity": "the energy of Al(solid) + 8 CH4(g) + 2 NH3(g) → Al(CH3CH(CH2)CH3)(Me-amd)* + 10 H2(g), in eV", "methods_and_checks": ["Plane-wave PAW DFT. rev-vdW-DF2 made the structures and vibrations, from starts that learned potentials proposed, and r²SCAN+rVV10, optB88-vdW and RPBE are single points on those structures. optB88-vdW is close kin to rev-vdW-DF2, so their agreement shows little, and RPBE has no dispersion, so it binds large fragments too weakly. A star marks what is adsorbed. Each fragment is alone in its cell on a clean face, where a film that grows is crowded and rough. Energies are electronic, with no zero-point energy unless they say so. Against 9 binding energies of H, O and small molecules on Ru, Rh and Ir, derived from measurements, the mean absolute error was 0.33 eV (29% of the mean size) in rev-vdW-DF2, 0.49 (43%) in r²SCAN+rVV10, 0.33 (29%) in optB88-vdW and 0.29 (25%) in RPBE. In rev-vdW-DF2, all of them were too strong. RPBE's error is mostly that of NH₃ and two alkanes, which it binds too weakly or not at all. In rev-vdW-DF2, 7 differences between them of over 0.2 eV (0.61 on average) were 25% off, and 100% had the right sign. So rev-vdW-DF2 missed our pass mark (0.2 eV and 25%, with differences under 50% off and 85% right in sign). Trends between faces are barely tested. No measured case had a halogen, a precursor or a large ligand, or was on Mo or a compound. In all 26 whole reactions that were checked against tabulated enthalpies (of metal halides, carbonyls and RuO₄), all four methods put the way from the gaseous precursor to the film too far uphill, by a mean 1.6 to 1.9 eV a molecule (47% to 57% of the mean size). Their spread doesn't show this error, and how it's shared among the steps is unknown."], "members": [{"member": "Al₃Sc(111)", "rev-vdW-DF2": 4.46, "r²SCAN+rVV10": 5.32, "optB88-vdW": 4.12, "RPBE": 7.48}, {"member": "CoAl(110)", "rev-vdW-DF2": 3.81, "r²SCAN+rVV10": 4.49, "optB88-vdW": 3.51, "RPBE": 7.02}, {"member": "IrAl(110)", "rev-vdW-DF2": 3.45, "r²SCAN+rVV10": 4.08, "optB88-vdW": 3.09, "RPBE": 6.75}, {"member": "NiAl(100)", "rev-vdW-DF2": 2.98, "r²SCAN+rVV10": 3.68, "optB88-vdW": 2.59, "RPBE": 6.37}, {"member": "NiAl(110)", "rev-vdW-DF2": 4.18, "r²SCAN+rVV10": 4.92, "optB88-vdW": 3.82, "RPBE": 7.23}, {"member": "Ni₂Al₃(10-11)", "rev-vdW-DF2": 3.54, "r²SCAN+rVV10": 4.33, "optB88-vdW": 3.12, "RPBE": 6.82}, {"member": "RhAl(110)", "rev-vdW-DF2": 3.75, "r²SCAN+rVV10": 4.44, "optB88-vdW": 3.38, "RPBE": 7.0}, {"member": "η₂-CuAl(001)", "rev-vdW-DF2": 3.74, "r²SCAN+rVV10": 4.53, "optB88-vdW": 3.27, "RPBE": 7.1}, {"member": "θ-CuAl₂(001)", "rev-vdW-DF2": 4.36, "r²SCAN+rVV10": 5.01, "optB88-vdW": 4.03, "RPBE": 7.68}, {"member": "θ-CuAl₂(101)", "rev-vdW-DF2": 4.56, "r²SCAN+rVV10": 5.17, "optB88-vdW": 4.22, "RPBE": 7.51}], "agreement": {"margin": 0.05, "all methods but RPBE": {"on_each_member's_sign": {"agree": 10, "disagree": 0}, "on_each_pair's_order": {"agree": 40, "disagree": 2, "too_close_to_tell": 3}}, "all methods": {"on_each_member's_sign": {"agree": 10, "disagree": 0}, "on_each_pair's_order": {"agree": 38, "disagree": 5, "too_close_to_tell": 2}}, "r²SCAN+rVV10 against rev-vdW-DF2": {"on_each_member's_sign": {"agree": 10, "disagree": 0}, "on_each_pair's_order": {"agree": 41, "disagree": 1, "too_close_to_tell": 3}, "mean_difference": 0.714, "mean_absolute_difference_as_percent_of_the_mean_size": 18.4, "mean_absolute_difference_in_changes_between_members_as_percent_of_their_mean_size": 15.9}, "optB88-vdW against rev-vdW-DF2": {"on_each_member's_sign": {"agree": 10, "disagree": 0}, "on_each_pair's_order": {"agree": 43, "disagree": 0, "too_close_to_tell": 2}, "mean_difference": -0.368, "mean_absolute_difference_as_percent_of_the_mean_size": 9.5, "mean_absolute_difference_in_changes_between_members_as_percent_of_their_mean_size": 9.3}, "RPBE against rev-vdW-DF2": {"on_each_member's_sign": {"agree": 10, "disagree": 0}, "on_each_pair's_order": {"agree": 39, "disagree": 3, "too_close_to_tell": 3}, "mean_difference": 3.21, "mean_absolute_difference_as_percent_of_the_mean_size": 82.7, "mean_absolute_difference_in_changes_between_members_as_percent_of_their_mean_size": 29.8}}}]}